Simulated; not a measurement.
{"formula": "NdBr3", "space_group": "Cmcm", "property": "relaxed structure and formation energy", "method": {"name": "r²SCAN+rVV10", "program": "our DFT code", "known_error": "On layered crystals in our tests, it missed measured formation enthalpies by 0.08 eV per atom and volumes by 1.9% on average. Its competing phases and elements may have used any of our builds. Put on one zero, their energies agreed within 0.13 meV per atom in nine of ten, but about one magnetic run in fifty ended in another state."}, "notes": ["The hull is built from a list of measured and predicted phases of these elements, in the same method. Most of those were relaxed by a learned potential and then loosely by DFT, which in a few left the potential's cell as it was.", "A label such as Br1 counts that element's sites, in the structure's order.", "The formation energy is relative to double hcp Nd and solid Br₂.", "Nd is calculated as trivalent, with its 4f electrons held in the core, so their moment and levels are left out. Its PAW file is pslibrary's, regenerated with an added f projector that was set by agreement with VASP.", "Holding 4f in the core leaves false steps in formation energy from one lanthanide to the next. The energy above the hull mostly cancels these steps. A frozen 4f shell overstates the lanthanides' contraction. In our r²SCAN tests against measured cells, insulators' volumes were typically 2% too large with Pr or Nd and 1 to 2% too small with Dy to Tm, against 0.5% too large with Y, La or Lu.", "The gap in r²SCAN+rVV10 is usually too narrow, but the 4f levels that are left out, above all Pr's and Tb's, can really lie inside a wide gap, and make the real one narrower still."], "values": {"formation_energy_eV_per_atom": -2.178, "energy_above_hull_meV_per_atom": 0, "band_gap_eV": 3.0, "gap_is_direct": false, "least_direct_gap_eV": 3.2, "density_g_per_cm3": 5.35, "volume_Å3_per_atom": 29.82, "magnetic_order_without_4f_moments": "none", "dimensions_of_bonding": 2, "is_polar": false, "nearest_neighbours_Å": {"Nd–Br": 2.91}, "neighbours": {"Nd": "8 Br (2 at 2.91, 4 at 3.02 and 2 at 3.14 Å)", "Br1": "2 Nd at 2.91 Å (90° apart)", "Br2": "3 Nd (2 at 3.02 and 1 at 3.14 Å)"}, "lowest_mixture_of_other_formulas": [{"formula": "Nd2Br5", "space_group": "P2_1/m", "share_of_atoms": 0.583, "formation_energy_eV_per_atom": -2.107, "structure_is_by_analogy": true}, {"formula": "NdBr4", "space_group": "P-1", "share_of_atoms": 0.417, "formation_energy_eV_per_atom": -1.706, "structure_is_from": "OQMD"}], "energy_above_that_mixture_meV_per_atom": -238}, "measured": ["Measured: density 5.3 g/cm³.", "Measured: density 5.35 g/cm³ (given as specific gravity).", "Measured: formation enthalpy -873.2 kJ/mol (298.15 K).", "Measured: formation enthalpy -873.4 kJ/mol (powder, 298.15 K, solution calorimetry in HCl).", "Measured: formation enthalpy -873 kJ/mol, or -2.26 eV/atom."], "structure": {"cell": {"a": 4.113, "b": 12.658, "c": 9.165}, "sites": [["Nd", "4c", 0, 0.2433, 0.25], ["Br", "4c", 0, 0.5801, 0.25], ["Br", "8f", 0, 0.1447, 0.5648]], "relaxed_in": "r²SCAN+rVV10", "before_relaxation": {"source": "a calculated one from the Materials Project", "space_group": "Cmcm", "cell": {"a": 4.13, "b": 13.129, "c": 9.24}, "sites": [["Nd", "4c", 0, 0.2423, 0.25], ["Br", "4c", 0, 0.5856, 0.25], ["Br", "8f", 0, 0.1483, 0.566]]}}, "notes_on_the_results": {"notes": ["DFT reaches this structure both by itself and after a learned potential has taken the relaxation's first steps. No distortion of lower symmetry was looked for, except any that an order of spins or orbitals brings, so the crystal may be unstable against one.", "Through its 8 Br, Nd shares faces with 2 Nd, and edges with 4 Nd.", "The strongest bonds, judged by their lengths, form layers, and the shortest contact between those is Br–Br at 3.85 Å.", "Another structure of this formula, one built by analogy with a form of CeBr₃, in space group P6_3/m, lies 1 meV per atom below the crystal, which counts as a tie, and has nearly the same volume.", "No moments survive from a start with parallel spins.", "The band gap is indirect, from Γ to the zone-boundary point k = (0, 1, 0). The least direct gap lies at the zone-boundary point k = (0, 1, 0). Here k is in the reciprocal axes of the conventional cell."]}, "run_times": {"relaxation_and_ground_state": ["Our DFT code, r²SCAN+rVV10 single point, 2 runs (8 atoms, 48 k-points, spin-polarised): 11 to 13 s each on 4 vCPUs (AMD EPYC).", "Our DFT code, r²SCAN+rVV10 relaxation, 4 runs (8 atoms): from 6 s (48 k-points, 2 steps) to 13 s (48 k-points, 9 steps) on 4 vCPUs (AMD EPYC), summing to 33 s.", "Our DFT code, r²SCAN+rVV10 relaxation (8 atoms, 162 k-points, 2 steps): 6 s on 16 vCPUs (AMD EPYC).", "Our DFT code, r²SCAN+rVV10 single point with band energies, 2 runs (8 atoms, 48 k-points): 5 s (bands at 9 k-points) and 11 s (bands at 63 k-points) on 4 vCPUs (AMD EPYC).", "Together these used 6.5 vCPU-minutes."]}}